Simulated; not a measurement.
{"formula": "Ba2Y3Si2O8F5", "space_group": "Pba2", "property": "Seebeck coefficient against doping and temperature", "of": {"carriers": "holes"}, "method": {"name": "Boltzmann equation at a constant relaxation time, on r²SCAN's bands with spin–orbit coupling", "program": "The DFT code and BoltzTraP2 26.3.1", "known_error": "In our only tests with gaps over 1 eV in r²SCAN, on three oxides and TiCoSb, whose gaps reach 2.2 eV, it fell short of all 14 measured coefficients, typically by a third. Our checks add no k-points between the lines that a note describes, so a value can occasionally be off by several times what they show, above all where many bands cross near an edge, as in a supercell."}, "notes": ["Each mass is that of one parabolic band with as many holes and the same conductivity or Seebeck coefficient.", "While one sign of carrier conducts, the coefficient depends on how the relaxation time changes with energy, and not on its length. The second set of values has scattering in proportion to the density of states, which in doped crystals missed measurements by more, nearly always falling short, and sometimes had the wrong sign.", "Doping only moves the Fermi level in the static crystal's bands, which is crude at 10²¹ per cm³. Phonon drag and polarons are left out, and whether the crystal can be so doped or so heated isn't calculated.", "The remaining notes are on the crystal's structure and ground state.", "The gap in r²SCAN is typically 20 to 30% too narrow, by our tests."], "caution": "Some of these results are doubtful; see the notes after them.", "values": {"net_doping_per_cm3": [1e+18, 1e+19, 1e+20, 1e+21], "seebeck_coefficient_microvolt_per_K": {"300 K": [740, 541, 342, 137], "600 K": [770, 572, 373, 169], "900 K": [795, 596, 398, 197]}, "seebeck_coefficient_with_scattering_by_density_of_states_microvolt_per_K": {"300 K": [738, 539, 340, 136], "600 K": [780, 582, 383, 183], "900 K": [806, 607, 409, 208]}, "seebeck_coefficient_by_axis_microvolt_per_K": {"a": {"300 K": [741, 542, 343, 134], "600 K": [762, 564, 364, 158], "900 K": [778, 580, 381, 176]}, "b": {"300 K": [737, 539, 340, 137], "600 K": [771, 572, 373, 170], "900 K": [791, 592, 393, 191]}, "c": {"300 K": [812, 614, 414, 204], "600 K": [860, 662, 463, 264], "900 K": [953, 754, 556, 363]}}, "conductivity_over_relaxation_time_1e18_per_ohm_m_s": {"300 K": [0.0038, 0.038, 0.38, 3.5], "600 K": [0.0028, 0.028, 0.27, 2.5], "900 K": [0.0021, 0.021, 0.21, 1.9]}, "conductivity_over_relaxation_time_by_axis_1e18_per_ohm_m_s": {"a": {"300 K": [0.0044, 0.043, 0.43, 4.0], "600 K": [0.003, 0.03, 0.3, 2.7], "900 K": [0.0022, 0.022, 0.22, 2.0]}, "b": {"300 K": [0.007, 0.07, 0.69, 6.2], "600 K": [0.005, 0.05, 0.49, 4.5], "900 K": [0.0039, 0.039, 0.38, 3.5]}, "c": {"300 K": [0.00019, 0.0019, 0.019, 0.22], "600 K": [0.00024, 0.0024, 0.024, 0.25], "900 K": [0.00034, 0.0034, 0.034, 0.36]}}, "fermi_level_below_the_valence_band_top_eV": {"300 K": [-0.18, -0.12, -0.06, 0.02], "600 K": [-0.39, -0.27, -0.15, -0.02], "900 K": [-0.62, -0.44, -0.26, -0.06]}, "conductivity_mass_in_electron_masses": {"300 K": [7.3, 7.4, 7.4, 8.1], "600 K": [10, 10, 10, 11], "900 K": [13, 13, 13, 14]}, "seebeck_mass_in_electron_masses": {"300 K": [6.7, 6.7, 6.6, 5.4], "600 K": [4.3, 4.3, 4.2, 3.6], "900 K": [3.4, 3.4, 3.4, 3.1]}, "highest_power_factor_over_relaxation_time_1e10_W_per_m_K2_s": {"300 K": 7.4, "600 K": 7.2, "900 K": 7.5}, "doping_at_that_power_factor_per_cm3": {"300 K": 6e+20, "600 K": 7e+20, "900 K": 1e+21}, "seebeck_coefficient_at_that_power_factor_microvolt_per_K": {"300 K": 190, "600 K": 197, "900 K": 197}, "gap_of_these_bands_eV": 5.63}, "structure": {"cell": {"a": 8.874, "b": 12.647, "c": 5.095}, "sites": [["Ba", "4c", 0.1414, 0.2945, 0], ["Y", "2a", 0, 0, 0.0042], ["Y", "4c", 0.1781, 0.5609, 0.444], ["Si", "4c", 0.0766, 0.8429, 0.4386], ["O", "4c", 0.0825, 0.8581, 0.7536], ["O", "4c", 0.0885, 0.1264, 0.3176], ["O", "4c", 0.1222, 0.7259, 0.3339], ["O", "4c", 0.1873, 0.9259, 0.2804], ["F", "2b", 0, 0.5, 0.1551], ["F", "4c", 0.0622, 0.4102, 0.6093], ["F", "4c", 0.2273, 0.0779, 0.8436]], "relaxed_in": "r²SCAN", "starting_structure": "a measured one from the Crystallography Open Database"}, "ground_state": {"method": "r²SCAN", "program": "dft", "energy_above_hull_meV_per_atom": 3, "magnetic_order": "none"}, "notes_on_the_results": {"notes": ["The holes are so heavy that they may hop rather than move in bands, which the calculation assumes.", "The bands have a gap of 5.63 eV, against a gap of 5.63 eV without spin–orbit coupling.", "The sums count the calculated bands' states within 1.2 eV of the band edges, with BoltzTraP2's limit on the Fermi function's argument (fd._FD_XMAX) set to 60. For the second set, our script finds the mean squared velocity at each energy in bins of 0.005 meV, on up to eight randomly shifted k-meshes.", "BoltzTraP2 interpolated the bands from 360 k-points that symmetry leaves distinct, and misses further points near the edges by about 1 meV. The crystal's lattice planes lie up to 12.6 Å apart, so each k-point near a band edge was put on a line of 16 across the zone, at right angles to those planes. As a check, the sums were repeated with lines of half as many, and with a Fourier series that is smoother from one line to the next, each time with other random shifts. That changes the given tables of Seebeck coefficients and conductivities by 5% or less, with a coefficient's size taken as at least 86 μV/K and at most 500.", "The values without an axis are for grains of all orientations side by side. It can conduct under 5% as well along c as it does at best, so the coefficient there is of little use.", "The highest power factor is sought among the dopings of 10¹⁷ to 10²¹ per cm³ that give the coefficient the carriers' own sign, and leave the Fermi level within 0.5 eV of the gap. At 900 K it is still rising at one of those limits."]}, "run_times": {"this_property": ["r²SCAN+SOC single point with band energies, 3 runs (40 atoms, 24 k-points): from 48 s (bands at 21 k-points) to 4.2 min (bands at 68 k-points) on 16 vCPUs, summing to 7.3 min.", "r²SCAN+SOC single point with band energies, 3 runs (40 atoms, 24 k-points): from 5.0 min to 13 min (both of those: bands at 94 k-points) on 16 vCPUs (Intel Xeon), summing to 25 min.", "BoltzTraP2, band interpolation and Boltzmann transport, 3 runs (40 atoms, 56 bands): from 41 s (195 irreducible k-points) to 82 s (360 irreducible k-points) on 4 vCPUs (AMD EPYC), summing to 3.0 min.", "Together these used 8.8 vCPU-hours."]}}